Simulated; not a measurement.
{"formula": "LiHoS2", "space_group": "R-3m", "property": "lattice thermal conductivity", "of": {"temperature_K": 600}, "method": {"name": "the phonons' Boltzmann equation with three-phonon, four-phonon and isotope scattering, and wave-like tunnelling between branches, on forces from r²SCAN", "program": "Our DFT code, phono3py 4.13 and FourPhonon 1.3, with our own scripts for the force constants", "known_error": "In our tests near 300 K, some in PBEsol, crystals that were too anharmonic for this method or had imaginary modes came out at 0.3 to 4 times the measured value."}, "notes": ["The crystal is taken as perfectly ordered, and any mixing of its elements on one kind of site, as in a solid solution, would usually lower the conductivity, and greatly if their masses differ widely.", "Wavevectors q are in the reciprocal axes of the conventional cell.", "Our tests of these vibrations against measurement had no crystal with a partly filled 4f shell in the core.", "The remaining notes are on the crystal's structure and ground state.", "Ho is calculated as trivalent, with its 4f electrons held in the core, so their moment and levels are left out. Its PAW file is pslibrary's, regenerated with an added f projector that was set by agreement with VASP.", "The gap in r²SCAN is usually too narrow, but the 4f levels that are left out, above all Pr's and Tb's, can really lie inside a wide gap, and make the real one narrower still."], "caution": "Some of these results are doubtful; see the notes after them.", "structure": {"cell": {"a": 3.883, "c": 18.489}, "sites": [["Li", "3a", 0, 0, 0], ["Ho", "3b", 0, 0, 0.5], ["S", "6c", 0, 0, 0.2495]], "relaxed_in": "r²SCAN", "starting_structure": "a calculated one from the Materials Project"}, "values": {"conductivity_W_per_m_K": null}, "ground_state": {"method": "r²SCAN", "program": "our DFT code", "energy_above_hull_meV_per_atom": 0, "magnetic_order_without_4f_moments": "none"}, "notes_on_the_results": {"notes": ["The conductivity isn't settled, since at 600 K the calculated widths of its phonons are on average 32.1% of their frequencies, counting none as over 100%, and we trust this perturbation theory only up to 8%. Without four-phonon scattering, whose calculated rates are unsure once they are so high, the mean width would be 7.6%. The fitted force constants give no imaginary phonon.", "The solution itself came to 1.05 W/(m K), as a mean over directions. That and the figures below may be far off, and count as no values. In our tests, crystals that were too anharmonic mostly came out at 0.4 to 0.9 times their measured conductivities, but CuI at 4 times. The force constants were fitted to the forces in 108 randomly displaced supercells, with Born charges found by perturbation theory in our DFT code with r²SCAN.", "By direction, the solution came to 1.25 W/(m K) in the plane of a and b, and 0.65 along c.", "The heat capacity is 2.02 MJ/(m³ K). In displacements as large as classical thermal motion's, the cubic forces are 28% of the harmonic ones. The strongest bonds set that figure, which says little of a loosely held atom. Over all the modes, most of which carry little heat, the phonons' widths are on average 32.1% of their frequencies, and would be 7.6% without four-phonon scattering. Four-phonon collisions make 31% of the scattering of those that carry the heat.", "Half of the heat is carried by phonons below 66 cm⁻¹, and nine tenths below 131, in a spectrum that reaches 362. Half is carried by free paths of over 4.9 nm, in modes that hold 1.6% of the heat capacity. Half is carried by phonons that are faster than 2.4 km/s, and half by those that live longer than 1.9 ps. These medians follow whichever modes still carry the heat, so more scattering can raise them.", "By frequency, in steps of 50 cm⁻¹ from zero, the shares of the heat are 37, 45, 8, 1, 3 and 4%, with 2% above 300. By branch, counted from the lowest at each wavevector, the first 6 carry 11, 41, 38, 0, 0 and 0%, and the other 6 together 9%.", "These are the 8 modes with the largest shares of the heat on this mesh of 3,249 wavevectors, each with its number of equivalent wavevectors, its frequency, speed and lifetime, and their joint share: branch 3 at q = (1/19, 0, 0), ×6, 26 cm⁻¹, 5.0 km/s, 12 ps, 5.7%; branch 2 at q = (1/19, 0, 0), ×6, 16 cm⁻¹, 3.0 km/s, 18 ps, 3.0%; branch 2 at q = (1/19, 0, 1/3), ×6, 22 cm⁻¹, 2.6 km/s, 20 ps, 2.8%; branch 3 at q = (0, 0, 1/3), ×2, 24 cm⁻¹, 3.9 km/s, 20 ps, 2.6%; branch 2 at q = (0, 1/19, 1/3), ×6, 22 cm⁻¹, 2.8 km/s, 12 ps, 1.7%; branch 1 at q = (1/19, 0, 1/3), ×6, 22 cm⁻¹, 2.7 km/s, 11 ps, 1.6%; branch 2 at q = (1/19, 1/19, 2/3), ×12, 40 cm⁻¹, 2.4 km/s, 9.9 ps, 1.5%; branch 3 at q = (0, 1/19, 1/3), ×6, 33 cm⁻¹, 4.2 km/s, 4.0 ps, 1.4%. The modes nearest Γ also stand for the longer waves that the mesh misses, so their shares, and those of the lowest frequencies, depend on the mesh. The four-phonon rates are sampled at random, so the lifetime and share of a mode that is scattered mostly that way can be far off.", "It would be 46% higher without four-phonon scattering, the same with one isotope of each element, and 1% lower by relaxation times, which treat every collision as resisting the flow. Tunnelling between modes gives 23% of it, or 0.24 W/(m K), which is left out of the shares of the heat above. Our own correction for the longest sound waves, which phono3py's mesh samples poorly, gives 7% of the conductivity. In grains of 100 nm, whose walls scatter every phonon, it is 0.95 W/(m K), or 90% as much. That includes 0.24 W/(m K) of tunnelling, which was calculated again with the walls' scattering added to the modes' widths. Of the heat in those grains, tunnelling aside, half is carried below 68 cm⁻¹ and nine tenths below 205, and the lowest three branches carry 89%. With tunnelling, the conductivity within such a grain is 1.14 W/(m K) along a, 1.14 along b and 0.57 along c. Tunnelling isn't calculated again for the mean values without four-phonon scattering and with one isotope of each element, but is held at 0.24 W/(m K).", "By the fitted force constants, the lowest optical mode at Γ is 141 cm⁻¹, moving the atoms mostly perpendicular to c, with 80% of its kinetic energy on Li and 12% on Ho; and the lowest mode of the waves that double the cell, at q = (0, 0, 3/2), is 37 cm⁻¹, moving the atoms mostly perpendicular to c, with 78% of its kinetic energy on Ho and 22% on S. Under 40 cm⁻¹ the fit can be off by tens of cm⁻¹, and can hide a weak instability. A mode can be low because its atoms are heavy, so these shares needn't show which atom is held most loosely.", "At 600 K its phonons are strongly damped. Heat then also shifts their frequencies, which is left out, and can change the value by a third or more. The 4f levels of Ho, which scatter phonons and hold heat in a real crystal, are left out.", "A separate calculation of its harmonic spectrum, by frozen waves, found no imaginary mode at its own wavevectors.", "The remaining notes are on the crystal's structure and ground state.", "Only estimates put some other structures of this formula higher, so one may still be lower. They rest partly on a stored DFT result in VASP's r²SCAN+rVV10, shifted by a fit to the scale of our DFT code's r²SCAN, and partly on a structure that a learned potential relaxed, and DFT didn't."]}, "run_times": {"this_property": ["Drawing of randomly displaced supercells: 1 s on 4 vCPUs (Intel Xeon).", "Our DFT code, r²SCAN single point, 14 runs: from 8 s (28 atoms, 20 k-points) to 19 s (32 atoms, 24 k-points) on 16 vCPUs, summing to 2.9 min.", "Our DFT code, r²SCAN single point, 98 runs: from 10 s (16 atoms, 3×3×3 k-mesh) to 30 s (28 atoms, 18 k-points) on 4 vCPUs (AMD EPYC), summing to 27 min.", "Our DFT code, r²SCAN DFPT permittivity and Born charges with their ground state (4 atoms, 108 k-points, 864-point k-mesh for the field's response in a reduced basis, 1,176-point k-mesh for the sum of the electric susceptibility): 88 s on 4 vCPUs (AMD EPYC).", "phono3py and FourPhonon, phonon Boltzmann transport with three-phonon scattering and randomly sampled four-phonon processes, after a fit of force constants to given forces (4 atoms, 3,249 three-phonon q-points): 2.7 min on 16 vCPUs (AMD EPYC).", "Together these used 3.4 vCPU-hours."]}}